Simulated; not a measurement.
{"formula": "CsMnHP3O10", "space_group": "C2", "property": "magnetocrystalline anisotropy and orbital moments", "method": {"name": "r²SCAN with spin–orbit coupling, in the projected form, by second variation", "program": "dft", "known_error": "Our tests hardly cover such a crystal, and so don't give its error. r²SCAN has no unique form for spins that can tilt. On 60 random magnets with small cells, in the DFT code but with older PAW data and coarser k-meshes, the spin–orbit part in its multicollinear form, which we trust less, differed from the projected form's by a median of 21%, and had the other sign for 6. In the projected form, second variation came within 10% of self-consistent runs for 56 of the 58 of those that had both."}, "notes": ["None of the insulators with first-row d³ or high-spin d⁵ ions that we set against measurement had a measured anisotropy over 0.3 meV per magnetic atom. Where the calculated one was larger, PBE and r²SCAN have differed by as much as a factor of two or three.", "The anisotropy is for 0 K, and includes the dipolar energy. We haven't tested the orbital moments against measurements.", "An element's sites are numbered as they come in the structure.", "The remaining notes are on the crystal's structure and ground state.", "In our tests on oxides, the gap in r²SCAN with a U missed measured ones by 0.5 eV on average, and was about as often too wide as too narrow.", "r²SCAN+U can choose the wrong magnetic order, or give one to a crystal that really has none."], "caution": "Some of these results are doubtful; see the notes after them.", "values": {"anisotropy_constant_MJ_per_m3": 0.5, "anisotropy_energy_meV_per_magnetic_atom": 0.72, "easy_axis": "[0.21 0 1]", "direction_is_clear_of_the_known_error": null, "orbital_moments_μB": {"spins along [0.21 0 1]": {"Mn": -0.027}, "spins along [1 0 0.16]": {"Mn": -0.005}}}, "structure": {"cell": {"a": 8.998, "b": 8.678, "c": 6.55, "beta": 113.43}, "sites": [["Cs", "2a", 0, 0, 0], ["Mn", "2b", 0, 0.6671, 0.5], ["H", "2b", 0, 0.2516, 0.5], ["P", "2a", 0, 0.5675, 0], ["P", "4c", 0.177, 0.3836, 0.3931], ["O", "4c", 0.0532, 0.2563, 0.359], ["O", "4c", 0.0653, 0.6553, 0.8584], ["O", "4c", 0.1414, 0.4526, 0.1493], ["O", "4c", 0.1492, 0.8314, 0.5204], ["O", "4c", 0.1634, 0.5139, 0.5408]], "relaxed_in": "r²SCAN+U (U = 1.7 eV on Mn)", "starting_structure": "a measured one from the Crystallography Open Database"}, "ground_state": {"method": "r²SCAN+U", "program": "dft", "energy_above_hull_meV_per_atom": 0, "magnetic_order": "antiferromagnetic"}, "notes_on_the_results": {"notes": ["In the calculated order, spins are parallel out to 6.25 Å, and opposed in all of the Mn–Mn pairs at 6.55 Å and in all at 7.65 Å. The real crystal's pattern can be another.", "These values may be far off, even in sign, since it is an insulator whose Mn has 4 of one spin's d orbitals, and none of the other's, over 80% full.", "Spin–orbit coupling is added to the collinear state by second variation. In r²SCAN the spin moments within atomic spheres are Mn ±3.31, O2 ±0.04 μB. This calculation leaves out the U, so its moments and gap differ from the ground state's. Without spin–orbit coupling, and on a rough k-mesh, the gap is about 0.8 eV.", "The easiest direction comes out as [0.21 0 1]. Spins along [1 0 0.16] cost 0.72 meV per magnetic atom more, and along b, the hardest, 0.73. The barrier between the first two is K = 0.50 MJ/m³.", "In meV per magnetic atom, the energy along [1 0 0.16] less that along [0.21 0 1] is made of +0.74 from spin–orbit coupling in second variation and −0.02 from the dipolar fields between the atoms (without a sample's shape). Half the change in each element's spin–orbit energy is Cs +0.00, Mn +0.77, H +0.00, P +0.00, O −0.02. That splits what two elements cause together equally between them, and would add up to the first part if second order were exact.", "Orbital moments are means over a site's atoms, projected on orthogonalised (Löwdin) atomic orbitals, in second variation, and positive where parallel to the atom's spin.", "The dipolar part is summed over the spin density of the run without spin–orbit coupling. It leaves out each atom's field on itself, taking an atom to be all the points that lie nearest to it. With touching spheres as the atoms, it would be +0.00 meV per magnetic atom, in place of −0.02.", "In its projected form, r²SCAN sees the spin density only along the direction that is being tested, so a tilt of the spins away from that direction has no exchange field.", "The finest k-mesh has 240 points, with a smearing of 0.05 eV. The directions are compared by their free energies at that smearing. The PAW data and the cutoff, of 594 eV, are the defaults of the DFT code."]}, "run_times": {"this_property": ["r²SCAN single point, 2 runs (32 atoms, 30 k-points, spin-polarised): 18 to 25 s each on 8 vCPUs (Intel Xeon).", "NumPy and SciPy, dipolar sum over the spin density: 13 s on 8 vCPUs (Intel Xeon).", "r²SCAN single point with force-theorem magnetic anisotropy, continued from the converged state, 2 runs (32 atoms, 30 k-points, spin-polarised): 78 s and 5.2 min (240-point k-mesh for the non-self-consistent bands) on 8 vCPUs (Intel Xeon).", "Together these used 59 vCPU-minutes."]}}